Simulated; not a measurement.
{"formula": "Ni2Al", "space_group": "C2/m", "property": "optical response and colour of a metal", "method": {"name": "r²SCAN", "program": "dft", "known_error": "In our tests on 21 metals, its reflectance near 633 nm missed the measured one by 4 percentage points in the median, but by 19 to 28 in copper, TiN and AuAl₂, and in an earlier test by 38 in VN."}, "notes": ["The spectrum is that of independent particles, without local fields or spin–orbit coupling. The free electrons' damping isn't calculated, but taken as 0.1 eV. The transitions between bands are smeared by 0.1 eV, and their lifetimes, which would smooth peaks and dips, are left out.", "A reflectance is a flat surface's at normal incidence, and the colour is that of its mirror reflection in daylight. They and ε are means over polarisations. The film is free-standing and has that mean ε, and the sunlight is AM1.5G. The sphere is far smaller than the wavelength, and a value for a range is a mean over photon energy.", "The lowest plasmon is taken as the first energy at which ε₁ rises through zero with an ε₂ under 2, or under 5 if that zero is sharp. The strongest peak of energy loss can lie far higher. Over 8 eV ε₁ often grazes zero, so the plasmon can be many eV wide, and another zero could have counted. Its energy hasn't been tested against measurement."], "values": {"unscreened_plasma_energy_of_free_electrons_eV": 4.7, "least_unscreened_plasma_energy_over_polarisations_eV": 3.09, "polarisation_of_plasmon_and_onset": "in the direction in which the crystal conducts best", "lowest_plasmon_eV": 18.97, "interband_onset_eV": null, "reflectance_percent": {"450 nm": 51, "550 nm": 59, "633 nm": 62, "650 nm": 63}, "permittivity_at_633_nm": {"ε1": -8.1, "ε2": 19}, "interband_ε2": {"0.5 eV": 50, "0.75 eV": 41, "1 eV": 36, "1.25 eV": 36, "1.5 eV": 27, "2 eV": 18, "3 eV": 8.4, "5 eV": 12}, "plasmonic_quality_−ε1/ε2_at_633_nm": 0.43, "colour_CIELAB": {"L*": 81, "a*": -1, "b*": 8, "C*": 8}, "sunlight_absorbed_by_an_opaque_piece_percent": 38, "daylight_through_a_10_nm_film_percent": 28, "width_of_hyperbolic_range_eV": 0.0, "absorption_of_a_small_sphere_in_water_um2_per_um3": {"400 to 700 nm": 22, "700 to 1350 nm": 4.4}, "mean_interband_ε2_from_800_to_2500_nm": 37}, "structure": {"cell": {"a": 7.562, "b": 3.681, "c": 4.958, "beta": 102.44}, "sites": [["Ni", "2a", 0, 0, 0], ["Ni", "2c", 0, 0, 0.5], ["Ni", "4i", 0.3278, 0, 0.1779], ["Al", "4i", 0.344, 0, 0.6902]], "relaxed_in": "r²SCAN", "starting_structure": "a calculated one from the Alexandria database"}, "ground_state": {"method": "r²SCAN", "program": "dft", "energy_above_hull_meV_per_atom": 15, "magnetic_order": "none"}, "notes_on_the_results": {"notes": ["The free electrons' plasma energy is 4.70 eV (6.1 at 16° from a, 4.4 along b and 3.1 at 28° from c). The plasmon is given for light polarised in the direction in which the crystal conducts best. That polarisation's ε₁ first rises through zero at 3.58 eV, but with an ε₂ of 7.4 that is too damped to count as a plasmon. The lowest zero that is sharp, or has little loss, is the plasmon at 18.97 eV.", "Up to 8 eV, the mean ε₂ of the transitions between bands has a local peak of 12 at 5.0 eV. For light polarised in the direction in which the crystal conducts best, the ε₂ of the transitions between bands is already over 1 at 0.3 eV, the lowest energy that is looked at, so no onset is given. A clear window, in which it stays under 1 just above the plasmon, is looked for only where the plasmon lies under 5 eV.", "At 633 nm, depending on the polarisation, the reflectance runs from 61 to 64%, a contrast of 3 points.", "Between 0.5 and 5 eV, a small sphere of it in water absorbs with its most prominent peak at 3.35 eV, where its cross-section for each volume is 42 μm² per μm³ and ε is −1.6 + 7.4i for the polarisation that absorbs most. The sphere's plasmon needs ε₁ near −3.5 and a small ε₂.", "From 0.46 eV to 1.31 eV, ε₁ is negative for one polarisation and positive for another, and that is the widest of several such stretches. But to count as hyperbolic it has to be larger in size than ε₂ in both, and no such range is 0.05 eV wide. Within that stretch it comes nearest at 0.72 eV, where ε is −51 + 47i at 16° from a and 13 + 47i at 28° from c.", "The remaining notes are on the crystal's structure and ground state.", "Another structure of this formula, one built by analogy with a form of Pt₂Al, in space group Pmma, lies 15 meV per atom below the crystal."]}, "run_times": {"this_property": ["r²SCAN single point with independent-particle optics (6 atoms, 972 k-points, 84 bands, k·p interpolation between the k-points): 98 s on 4 vCPUs (AMD EPYC)."]}}